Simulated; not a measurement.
{"formula": "Ag2NiPdO4", "space_group": "P2/m", "property": "altermagnetism and spin splitting", "method": {"name": "r²SCAN+U (U = 2.4 eV on Ni)", "program": "dft", "known_error": "Its classing of a given order agreed with a second analysis for all 137 antiferromagnets in our tests, so it is as sure as the calculated order and structure."}, "notes": ["The remaining notes are on the crystal's structure and ground state.", "r²SCAN+U can choose the wrong magnetic order, or give one to a crystal that really has none."], "caution": "The crystal's structure or ground state is in some doubt; see the notes after the results.", "structure": {"cell": {"a": 5.28, "b": 3.045, "c": 6.454, "beta": 106.17}, "sites": [["Ag", "1a", 0, 0, 0], ["Ag", "1e", 0.5, 0.5, 0], ["Ni", "1f", 0, 0.5, 0.5], ["Pd", "1g", 0.5, 0, 0.5], ["O", "2m", 0.1158, 0, 0.3347], ["O", "2n", 0.3975, 0.5, 0.664]], "relaxed_in": "r²SCAN+U (U = 2.4 eV on Ni)", "starting_structure": "a calculated one, made by putting other elements into a structure from the Materials Project or the Crystallography Open Database and relaxing it with the learned potential PET-OMat"}, "values": {"is_altermagnet": false, "largest_spin_moment_within_a_sphere_μB": 1.67}, "ground_state": {"method": "r²SCAN+U", "program": "dft", "energy_above_hull_meV_per_atom": 0, "magnetic_order": "antiferromagnetic"}, "notes_on_the_results": {"notes": ["In the calculated order, spins are opposed in all of the Ni–Ni pairs at 3.04 Å. The real crystal's pattern can be another.", "It isn't an altermagnet, since a translation takes one spin's atoms to the other's, which makes the two spins' bands the same at every k-point. None of the orders that were searched is one.", "The remaining notes are on the crystal's structure and ground state.", "The crystal comes out as a metal with its U, which suits insulators: a U favours moments, and an order of charges or orbitals that would open a gap can be missed."]}}